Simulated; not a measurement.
{"material": "amorphous Al₄₉P₃₀B₂₁ oxide", "nominal_atomic_percent": {"Al": 17.5, "B": 7.5, "O": 64.29, "P": 10.71}, "how_its_cells_were_made": "The learned potential PET-MAD-S 1.6 cooled 6 melts of about 101 atoms (starting temperature 3500 to 4500 K) at 97 to 120 K/ps, with its pressure corrected to DFT's, to 45% of their starting temperature, and then to 300 K in a few ps. VASP, in r²SCAN+rVV10 without spin, then relaxed each glass's atoms and volume at 0 K. Springs kept the hot anions from pairing. So fast a quench leaves more disorder than a real glass has, and the composition may really crystallise or unmix.", "cell": "Number 6 of 6. One cell's values scatter about the glass's.", "atoms_in_the_cell": {"Al": 18, "B": 7, "O": 65, "P": 11}, "structure": {"method": "A learned potential's quench, last relaxed in r²SCAN+rVV10 by our DFT code.", "cubic_cell_side_angstrom": 10.835, "positions_angstrom": {"Al": [[9.77, 7.36, 4.42], [6.06, 1.33, 7.49], [10.12, 5.06, 9.35], [0.6, 1.17, 9.99], [3.07, 5.0, 7.53], [0.64, 8.66, 6.31], [2.2, 3.53, 4.69], [2.77, 2.09, 1.45], [6.12, 5.59, 2.33], [6.27, 9.81, 5.41], [7.65, 9.11, 10.63], [1.8, 0.88, 4.18], [2.23, 10.34, 8.23], [1.52, 8.87, 10.4], [0.34, 1.34, 6.76], [8.35, 1.27, 5.32], [0.01, 1.86, 2.26], [0.39, 5.27, 6.29]], "B": [[8.03, 7.38, 6.65], [10.18, 10.31, 4.2], [6.99, 3.44, 4.15], [3.31, 7.62, 8.46], [5.77, 4.88, 10.58], [1.22, 3.44, 8.33], [1.09, 6.21, 0.11]], "O": [[6.86, 9.36, 3.84], [2.47, 3.74, 8.59], [8.8, 8.38, 7.31], [8.92, 8.22, 3.1], [2.76, 8.74, 9.04], [2.65, 6.48, 8.32], [6.35, 9.34, 7.18], [4.42, 10.36, 0.03], [9.55, 1.61, 6.48], [4.64, 4.81, 6.82], [8.31, 7.0, 5.45], [7.59, 2.41, 10.79], [4.64, 7.65, 8.03], [2.04, 4.71, 6.12], [3.98, 3.44, 4.75], [4.55, 9.07, 2.21], [4.39, 5.07, 10.55], [1.93, 2.27, 3.12], [6.38, 3.75, 5.44], [0.61, 7.44, 10.68], [10.69, 9.1, 4.72], [6.21, 4.05, 9.53], [10.26, 3.46, 2.75], [0.24, 8.32, 8.1], [0.41, 5.08, 10.65], [10.07, 5.96, 3.3], [1.38, 4.74, 3.64], [7.88, 2.46, 4.17], [0.24, 4.44, 7.95], [9.26, 1.28, 1.56], [4.35, 5.7, 2.15], [2.88, 3.85, 1.33], [7.36, 2.33, 8.22], [8.97, 10.71, 4.49], [2.39, 6.2, 0.67], [3.58, 10.39, 7.01], [3.31, 0.49, 2.08], [1.5, 2.01, 5.55], [2.41, 8.4, 6.09], [6.72, 6.99, 3.11], [0.93, 10.34, 9.64], [4.82, 2.35, 6.82], [10.3, 4.3, 5.14], [4.7, 9.06, 5.23], [0.09, 6.94, 5.85], [9.67, 1.31, 9.96], [1.09, 1.73, 0.76], [7.26, 8.67, 1.39], [6.59, 4.16, 3.11], [6.77, 0.61, 6.0], [9.18, 8.81, 9.77], [0.22, 0.37, 3.47], [6.59, 5.39, 0.64], [6.49, 8.4, 9.5], [0.93, 10.5, 6.95], [2.95, 0.82, 9.22], [6.9, 6.96, 7.4], [2.75, 10.39, 4.61], [2.34, 9.34, 1.0], [8.74, 4.06, 9.39], [7.72, 0.01, 10.82], [9.43, 6.53, 8.77], [4.15, 2.01, 0.14], [0.74, 2.12, 8.42], [5.44, 0.8, 9.06]], "P": [[3.36, 9.56, 5.73], [3.49, 5.18, 1.02], [7.42, 8.32, 2.87], [6.09, 8.14, 8.06], [8.62, 1.19, 0.2], [10.69, 4.62, 3.66], [4.94, 3.6, 5.93], [9.67, 8.02, 8.57], [7.5, 3.22, 9.43], [3.67, 9.95, 1.46], [4.26, 0.84, 10.02]]}}, "density": {"method": "The volume that VASP's r²SCAN+rVV10 gave after the learned potential's quench.", "known_error": "It was 4% from the measured density (root mean square) in 45 oxide glasses and dense films.", "g_per_cm3": 2.54}, "thermal_conductivity": {"method": "Calculated by the harmonic theory of Allen and Feldman, in r²SCAN+rVV10 without spin, by our plane-wave PAW DFT code. That relaxed the cell's atoms again at its volume, to 0.003 eV/Å, and found its force constants by perturbation theory, at 500 eV and Γ. They were interpolated to 4×4×4 wavevectors, with the long-ranged forces of the Born charges. A mode's diffusivity sums its couplings to the others by the heat flux, and we gave that sum's delta function a Gaussian's standard deviation of 1.6 meV, which is four spacings of the lower half of the modes. The modes have Bose–Einstein statistics, and the structure is frozen at every temperature. Anharmonicity, the long free paths of sound waves, any electrons' heat and a film's interfaces are left out.", "known_error": "It usually reads low, and it failed its check on films. For about 55 bulk oxide glasses at room temperature, it gave a median 0.8 of the measured value, and 0.65 to 1.1 for eight in ten. About a quarter of those were measured as diffusivities, which we multiplied by our own heat capacities. For 19 oxide and nitride films the median was 0.8 too, but that range was 0.5 to 1.6, and it predicted the changes between one laboratory's films no better than assuming none. In–Zn and In–Ga–Zn oxides read 0.45 to 0.75, and no oxide of Hf or Zr could be checked. Other temperatures are nearly unchecked, and the cold values can be much lower still, as Si₃N₄'s was at 100 K.", "at_300_k_w_per_m_k": 0.799, "along_x_y_and_z_at_300_k_w_per_m_k": [0.817, 0.822, 0.759], "by_temperature_w_per_m_k": {"100 K": 0.387, "150 K": 0.54, "200 K": 0.652, "250 K": 0.736, "300 K": 0.799, "400 K": 0.886, "500 K": 0.94, "600 K": 0.976}}, "dielectric_response": {"method": "Perturbation theory in r²SCAN+rVV10 by our DFT code, on a shifted 2×2×2 mesh, with the ions' part from the harmonic modes at Γ. One soft mode can dominate that part in a cell.", "known_error": "These weren't themselves checked against measurements. In 356 oxide cells both constants were a median 2% above those of a method in VASP, whose static constant erred by about 25% against measured oxides. That one was 1.6 to 1.8 times too high for five of nine films with much La or Zr, and only 0.4 to 0.6 of the four highest measured constants, those of Nb₂O₅, SrTa₂O₆, LaLuO₃ and a bismuth borate.", "electronic_dielectric_constant": 2.36, "static_dielectric_constant": 5.3, "mean_born_charges_e": {"Al": 2.79, "B": 2.19, "O": -1.6, "P": 3.49}}, "run_times": ["r²SCAN+rVV10 relaxation, perturbation theory with a field and Allen–Feldman sums in our DFT code (101 atoms): 352 s on 16 vCPUs (AMD EPYC)."]}